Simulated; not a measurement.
{"formula": "Rb4BrClF2", "space_group": "Imma", "property": "relaxed structure and formation energy", "method": {"name": "r²SCAN+rVV10", "program": "dft"}, "notes": ["A learned potential took the relaxation's first steps, and DFT finished it. No distortion of lower symmetry was looked for, except any that an order of spins or orbitals brings, so the crystal may be unstable against one.", "The hull is built from a list of measured and predicted phases of these elements, in the same method. Most of those were relaxed by a learned potential and then loosely by DFT, which in a few left the potential's cell as it was.", "A label such as Rb1 counts that element's sites, in the structure's order.", "The formation energy is relative to bcc Rb, solid Br₂, Cl₂ molecules and F₂ molecules.", "Our list of phases has no other structure of this formula, so none was compared.", "The gap of a halide in r²SCAN+rVV10 is typically 25 to 35% too narrow, by our tests."], "structure": {"cell": {"a": 8.641, "b": 8.67, "c": 12.242}, "sites": [["Rb", "8h", 0, 0.0358, 0.7361], ["Rb", "8i", 0.2228, 0.25, 0.5177], ["Br", "4c", 0.25, 0.25, 0.25], ["Cl", "4a", 0, 0, 0], ["F", "4b", 0, 0, 0.5], ["F", "4d", 0.25, 0.25, 0.75]], "relaxed_in": "r²SCAN+rVV10", "before_relaxation": {"source": "a calculated one from the Alexandria database", "space_group": "Imma", "cell": {"a": 8.811, "b": 8.959, "c": 12.593}, "sites": [["Rb", "8h", 0, 0.0324, 0.7383], ["Rb", "8i", 0.2278, 0.25, 0.5151], ["Br", "4c", 0.25, 0.25, 0.25], ["Cl", "4a", 0, 0, 0], ["F", "4b", 0, 0, 0.5], ["F", "4d", 0.25, 0.25, 0.75]]}}, "values": {"formation_energy_eV_per_atom": -2.476, "energy_above_hull_meV_per_atom": 49, "cohesive_energy_eV_per_atom": 3.46, "band_gap_eV": 5.0, "gap_is_direct": true, "least_direct_gap_eV": 5.0, "density_g_per_cm3": 3.59, "volume_Å3_per_atom": 28.66, "magnetic_order": "none", "dimensions_of_bonding": 3, "is_polar": false, "nearest_neighbours_Å": {"Rb–F": 2.85, "Rb–Cl": 3.24, "Rb–Br": 3.29}, "neighbours": {"Rb1": "3 F (2 at 2.85 and 1 at 2.91 Å), 1 Cl at 3.25 Å and 2 Br at 3.29 Å [RbF₃ClBr₂ octahedron, angles 82 to 98°]", "Rb2": "3 F (1 at 2.85 and 2 at 2.91 Å), 2 Cl at 3.24 Å and 1 Br at 3.29 Å [RbF₃Cl₂Br octahedron, angles 83 to 97°]", "Br": "6 Rb at 3.29 Å", "Cl": "6 Rb (4 at 3.24 and 2 at 3.25 Å)", "F1": "6 Rb at 2.91 Å", "F2": "6 Rb at 2.85 Å"}, "shortest_distances_of_other_pairs_Å": {"Rb–Rb": 3.71}, "lowest_mixture_of_other_formulas": [{"formula": "RbF", "space_group": "Fm-3m", "share_of_atoms": 0.5, "formation_energy_eV_per_atom": -2.916, "structure_is_from": "the Materials Project"}, {"formula": "RbBr", "space_group": "Pm-3m", "share_of_atoms": 0.25, "formation_energy_eV_per_atom": -1.985, "structure_is_from": "the Materials Project"}, {"formula": "RbCl", "space_group": "Pm-3m", "share_of_atoms": 0.25, "formation_energy_eV_per_atom": -2.282, "structure_is_from": "the Materials Project"}], "energy_above_that_mixture_meV_per_atom": 49}, "notes_on_the_results": {"notes": ["The RbBr in the mixture lies 3 meV per atom below its usual form, which is in space group Fm-3m (COD 9009737).", "The RbCl in the mixture lies 5 meV per atom below its usual form, which is in space group Fm-3m (COD 9009736).", "No moments survive from a start with parallel spins.", "The band gap is direct, at Γ."], "on_the_method": {"known_error": "On compounds with a large volume per atom in our tests, it missed measured formation enthalpies by 0.06 eV per atom and volumes by 1.7% on average. Its competing phases and elements may have used any of our builds. Put on one zero, their energies agreed within 0.13 meV per atom in nine of ten, but about one magnetic run in fifty ended in another state."}}, "run_times": {"relaxation_and_ground_state": ["The learned potential PET-MAD, first guess at the structure, which DFT may not use (16 atoms): 12 s on 4 vCPUs (AMD EPYC).", "r²SCAN+rVV10 single point (16 atoms, 3×3×3 k-mesh, spin-polarised): 24 s on 4 vCPUs (Intel Xeon).", "r²SCAN+rVV10 single point (16 atoms, 108 k-points): 11 s on 16 vCPUs (Intel Xeon).", "r²SCAN+rVV10 relaxation (16 atoms, 3×3×3 k-mesh, 5 steps): 13 s on 16 vCPUs (Intel Xeon).", "r²SCAN+rVV10 single point with band energies (16 atoms, 3×3×3 k-mesh, bands at 55 k-points): 19 s on 16 vCPUs (Intel Xeon).", "r²SCAN+rVV10 single point with band energies (16 atoms, 3×3×3 k-mesh, bands at 4 k-points): 14 s on 4 vCPUs (Intel Xeon).", "Together these used 15 vCPU-minutes."]}}